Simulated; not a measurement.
{"formula": "BaAuO2", "space_group": "P6_3/mmc", "property": "Mössbauer parameters", "of": {"nucleus": "197Au"}, "method": {"name": "r²SCAN", "program": "dft", "known_error": "Those of linear gold(I) were 11 to 38% too small, and those of square-planar gold(III) up to 1.9 mm/s off, most of all where the measured one is near zero. These runs use the DFT code's usual PAW data, as the ground state did."}, "notes": ["The hyperfine field rests on the calculated magnetic order, leaves out its orbital and dipolar parts, which can be as large, and isn't given as a value. It has hardly been tested at this nucleus, and may be several times off.", "Spin–orbit coupling is left out, which can move the gradients at and beside Au. In our tests it moved some heavy elements' by next to nothing, and Bi's in Bi₂Se₃ by over half.", "The gradients are those of the magnetic state, whose order, uneven filling of the orbitals or slight distortion can give a site a gradient or an asymmetry that the structure's symmetry forbids.", "The line was fitted to shifts from −1.47 to +2.45 mm/s, so one outside that range may be further off.", "The remaining notes are on the crystal's structure and ground state.", "Without a U, r²SCAN can turn an insulating oxide or halide with moments into a metal.", "r²SCAN can give a metal moments that are too large, or that the real one lacks, and can choose the wrong order."], "caution": "The crystal's structure or ground state is in some doubt; see the notes after the results.", "values": {"sites": {"Au": {"isomer_shift_mm_per_s": null, "quadrupole_splitting_mm_per_s": -5.84, "Vzz_1e21_V_per_m2": -55.1, "asymmetry": 0, "Vzz_axis": "along c (towards a neighbouring O)", "contact_hyperfine_field_T": null}}}, "structure": {"cell": {"a": 4.236, "c": 12.025}, "sites": [["Ba", "2a", 0, 0, 0], ["Au", "2c", "1/3", "2/3", 0.25], ["O", "4f", "1/3", "2/3", 0.0911]], "relaxed_in": "r²SCAN", "starting_structure": "a calculated one from the Alexandria database"}, "ground_state": {"method": "r²SCAN", "program": "dft", "energy_above_hull_meV_per_atom": 170, "magnetic_order": "ferromagnetic", "kind_of_order_is_decided_in_this_method": false}, "notes_on_the_results": {"notes": ["The parameters are for atoms at rest. Velocities are for the γ ray of 77.3 keV. The splitting has the sign of eQVzz, for the ground level's tabulated quadrupole moment Q of +547 mb (Stone, IAEA, INDC(NDS)-0833, 2021).", "At Au the isomer shift comes out as +5.12 mm/s.", "At Au the calculation gives a contact hyperfine field of −36.9 T, counted as positive along the crystal's net spin moment.", "By Löwdin's projections in the DFT code, Au's d orbitals hold 9.24 electrons, and dxy + dx²−y² − (dxz + dyz)/2 − dz² is +0.57, with z along the axis of Vzz. These counts move charge from anions to cations, so they compare only between sites with like neighbours, and to about 0.03 electron. A positive imbalance makes Vzz more positive, but uneven p orbitals, which aren't counted, often outweigh it.", "The isomer shift is against a source in Pt, from the density at the nucleus by a straight line that is fitted to the measured shifts of 12 sites. It misses those by nearly a fifth of their range, so the shift isn't given as a value.", "The remaining notes are on the crystal's structure and ground state.", "Another structure of this formula, one from the Materials Project in space group C2/m, lies 116 meV per atom below the crystal.", "The magnetic order is undecided, since the lowest states are too close to rank with confidence.", "Spin–orbit coupling takes the ground state's density of states at the Fermi level from 0.97 to 0.70 per eV per atom. So large a change may come from a sharp peak, and is then unreliable."]}, "run_times": {"this_property": ["r²SCAN single point with electric field gradients (8 atoms, 2,527 k-points, spin-polarised): 67 s on 16 vCPUs (Intel Xeon).", "r²SCAN single point with electric field gradients on a coarser k-mesh as a check (8 atoms, 1,056 k-points, spin-polarised): 2.0 min on 4 vCPUs (Intel Xeon).", "r²SCAN single point (8 atoms, 576 k-points, spin-polarised): 53 s on 16 vCPUs (Intel Xeon).", "Together these used 40 vCPU-minutes."]}}